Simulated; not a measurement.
{"formula": "Li2CdPb", "space_group": "F-43m", "property": "phonon-limited electrical resistivity", "method": {"name": "An attempt at harmonic phonons and their coupling to the electrons by linear response in r²SCAN, without spin–orbit coupling", "program": "dft", "known_error": "In our tests, several metals that have been made had an imaginary phonon in PBEsol, and of the 48 that didn't, three had one in r²SCAN."}, "structure": {"cell": {"a": 6.917}, "sites": [["Li", "4a", 0, 0, 0], ["Li", "4c", 0.25, 0.25, 0.25], ["Cd", "4b", 0.5, 0.5, 0.5], ["Pb", "4d", 0.75, 0.75, 0.75]], "relaxed_in": "r²SCAN", "starting_structure": "a calculated one from the Materials Project"}, "values": {"resistivity_300K_microohm_cm": null}, "ground_state": {"method": "r²SCAN", "program": "dft", "energy_above_hull_meV_per_atom": 11, "magnetic_order": "none"}, "notes_on_the_results": {"notes": ["No value is given. In r²SCAN it has an imaginary harmonic phonon, of 2.4i meV at q = (1, 0, 0) in the reciprocal axes of the cell that is given, but the energy's curvature along that mode is only −0.081 eV/Å². That is small enough to be an error of the meshes or the functional. Over the two modes of that frequency, Li has 65% of the atoms' mean square displacement, Cd 20% and Pb 15%. Of the mean square motion between Li and its nearest neighbours (Pb, Li and Cd), 1% is along the bonds and the rest across them. There were 2 runs, in which the phonons' mesh, the k-points and the Fermi surface's mesh stood for supercells of the following widths. At 12, 36 and 96 Å, a calculated phonon was imaginary, at 2.5i meV. At 12, 48 and 96 Å, a calculated phonon was imaginary, at 2.4i meV. Spin–orbit coupling is left out, which may matter with Pb."]}, "run_times": {"this_property": ["r²SCAN single point (4 atoms, 5×5×5 k-mesh): 5 s on 4 vCPUs (Intel Xeon).", "r²SCAN relaxation, 2 runs (4 atoms, 4 steps): 8 s (8×8×8 k-mesh) and 20 s (14×14×14 k-mesh) on 4 vCPUs (Intel Xeon).", "r²SCAN DFPT electron–phonon coupling with its ground state, Boltzmann resistivity and Eliashberg equations, stopped early after an imaginary phonon (4 atoms, 432 k-points, 16-point q-mesh): 62 s on 16 vCPUs (Intel Xeon).", "r²SCAN DFPT electron–phonon coupling with its ground state, Boltzmann resistivity and Eliashberg equations, completed despite an imaginary phonon (4 atoms, 1,024 k-points, 16-point q-mesh, 8,192-point fine k- and q-mesh): 3.3 min on 16 vCPUs (AMD EPYC).", "Together these used 72 vCPU-minutes."]}}